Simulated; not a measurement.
{"material": "amorphous AlYO₃ on GaAs", "family": "amorphous insulators on silicon, germanium and other cubic channels", "design": {"channel": "GaAs", "host": "Al", "guest": "Y", "share": 0.5, "nitrogen": 0}, "what": "band alignment of amorphous AlYO₃ and GaAs(001), as the mean of 10 stacks", "method": "A stack is periodic, with two abrupt interfaces on GaAs(001), and has no native oxide, interlayer, hydrogen or fixed charge. Both of the channel's faces end in Ga. The insulator has just enough extra anions to take the electrons of the faces' cut bonds. The insulator was melted and quenched between the faces by the learned potential PET-MAD, with every mass set to 25 u, under restraints that keep the channel whole, its back bonds free of anions, the anions apart and the film unpolarised. Then r²SCAN relaxed it for up to about eight steps at one k-point, with the channel's inner planes held, and lined up the two sides by the potentials at their atoms. The insulator's edges are medians over 6 cells of the glass alone, which PET-MAD quenched and r²SCAN relaxed. They are from PBE0 with 1/ε∞ of exact exchange, in one snapshot of PET-MAD's zero-point and 300 K vibrations. The channel's edges are HSE06's at r²SCAN's lattice, with the valence edge raised as spin–orbit coupling raises r²SCAN's. The code is our DFT code, but for the channel's lattice and spin–orbit shift and the glass's ε∞, which are VASP's. The optical permittivity is from r²SCAN in VASP.", "check_against_measurements": {"summary": "This method failed its check, against internal photoemission from one group on 12 channels and photoemission from seven groups on silicon. Between channels, a change in the insulator's conduction edge over the channel's valence edge was 0.68 eV off (root mean square), where 0.5 was allowed and predicting no change gives 0.70. A change of insulator was 0.69 eV off for electrons, against 0.64, and 0.87 for holes, against 0.92. Without silica, both were about twice as far off as predicting no change. Against internal photoemission, the conduction edges of insulators other than silica lay 0.5 eV too low on silicon, on average, and 0.5 eV too high on germanium. Barriers for holes were 0.7 eV too high on average, and Al₂O₃'s and HfO₂'s on silicon 0.9 to 2.3 eV too high. Nine of the alloy channels weren't compared, SiGe among them. The channel's gap, which the barrier for electrons subtracts, is unchecked, as are the density, the permittivity and the bonds.", "properties": {}}, "caveats": ["The potential feels no long-range field, and it sets where the ions near the interface end up, and so the interface's dipole. Melting eight pairs again in r²SCAN moved their mean barriers by up to 0.7 eV, and the standard errors leave that out.", "A stack has a gap if r²SCAN gives it over 0.3 eV at its one k-point. The others are averaged in, and the mean is unsound if they are the majority.", "By our own rule, a cell is partly crystallised if its cations' strongest Bragg peak is over half a perfect crystal's. Glassy ones have 0.15 to 0.4 of it, and some lie between.", "The hybrid's gaps of these glasses can miss those of real films by about 2 eV either way. Silica's is 9.9 eV against a measured 8.9 (Afanas'ev and Stesmans, 2000)."], "against_photoemission": "This very pair wasn't compared. In the check's Al₂O₃ on GaAs, the insulator's conduction edge over the channel's valence edge is 0.12 eV below one group's measured value, and the barrier for holes is 1.19 eV above what follows from that group's gap of the insulator. In the check's AlLaO₃ on GaAs, the insulator's conduction edge over the channel's valence edge is 0.48 eV above one group's measured value, and the barrier for holes is 0.13 eV below what follows from that group's gap of the insulator. This design may miss by another amount.", "percent_of_stacks_with_a_gap": 100.0, "channel_gap_ev": 1.231, "values": {"electron_barrier_ev": 2.01, "hole_barrier_ev": 3.177, "insulator_gap_ev": 6.418, "density_g_cm3": 4.063, "optical_permittivity": 3.221}, "standard_errors_of_sampling": {"electron_barrier_ev": 0.1, "hole_barrier_ev": 0.091, "insulator_gap_ev": 0.089, "density_g_cm3": 0.043, "optical_permittivity": 0.025}, "standard_deviation_between_stacks_ev": 0.233, "with_the_glass_edges_from": {"r2scan": {"electron_barrier_ev": 1.373, "hole_barrier_ev": 1.758}, "hse06": {"electron_barrier_ev": 1.61, "hole_barrier_ev": 2.528}, "dielectric_dependent_pbe0_at_rest": {"electron_barrier_ev": 2.134, "hole_barrier_ev": 3.299}}, "partly_crystallised_but_counted_with_the_rest": {"stacks": "0 of 10", "cells_of_the_glass": "0 of 6"}, "definitions": "The barrier for holes is the channel's valence edge less the insulator's, and that for electrons is the insulator's conduction edge less the channel's. By our own rule, the glass's valence edge passes over one filled level for every 20 anions, which in oxides usually puts it 0.2 to 0.7 eV under the highest, and with nitrogen can put it further. Its conduction edge passes over up to as many empty levels that are spread over fewer than ten atoms.", "run_times": ["r²SCAN and HSE06 on the channel's crystal in our DFT code (8 atoms): 46 s on 16 vCPUs (Intel Xeon).", "melt, quench and vibrations of the glass with PET-MAD, 6 runs (110 atoms): 1,494 to 2,301 s each on 4 vCPUs (AMD EPYC).", "r²SCAN relaxation of the glass in our DFT code, 6 runs (110 atoms): 90 to 662 s each on 16 vCPUs (AMD EPYC, Intel Xeon).", "levels of the glass in our DFT code, once with HSE06 and twice with dielectric-dependent PBE0, 6 runs (110 atoms): 173 to 328 s each on 16 vCPUs (AMD EPYC, Intel Xeon).", "melt and quench of the insulator on the channel with PET-MAD, 10 runs (240 atoms): 968 to 1,513 s each on 16 vCPUs (AMD EPYC, Intel Xeon).", "r²SCAN relaxation of the stack in our DFT code, 10 runs (240 atoms): 226 to 551 s each on 16 vCPUs (Intel Xeon)."]}